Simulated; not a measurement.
{"property": "capture of carriers at a defect's level", "host": "Hf₀.₅Zr₀.₅O₂ in hafnia's polar orthorhombic form, with Hf and Zr in alternate (001) planes", "formula": "HfZrO4", "space_group": "Pc", "defect": "a vacancy of Zr next to an interstitial H", "symbol": "v_Zr–H_i", "level": "(-2/-3)", "series": ["Capture at the levels of v_Zr–H_i in Hf₀.₅Zr₀.₅O₂ in hafnia's polar orthorhombic form, with Hf and Zr in alternate (001) planes", "Capture at the (-2/-3) level of v_Zr in Hf₀.₅Zr₀.₅O₂ in hafnia's polar orthorhombic form, with Hf and Zr in alternate (001) planes, alone and with a neighbouring defect", "Capture at the (-2/-3) level of H_i in Hf₀.₅Zr₀.₅O₂ in hafnia's polar orthorhombic form, with Hf and Zr in alternate (001) planes, alone and with a neighbouring defect"], "method": "Every value is calculated by DFT, and not measured, in our plane-wave PAW DFT code. Each is under its method's name: the screened hybrid HSE06; DD-r²SCAN, which is r²SCAN with a share of 1/ε∞ = 0.205 of unscreened exact exchange; the middle-range hybrid HISS; or plain r²SCAN, whose gap is too narrow. The cell has 144 sites, on r²SCAN's lattice, with one mean-value k-point and smooth cutoffs centred on 510 eV (HSE06 and HISS) and 540 eV (DD-r²SCAN and r²SCAN). Each charge's start came from a search of many sites, shapes and spins in r²SCAN and HSE06, on an earlier build. HSE06 relaxed those starts. To find two states that a downhill path joins, one charge's structure is then given the other charge and relaxed. Each method relaxed both states at those spins, and followed each along the line through the minima, with closed shells kept unpolarised. Lower electronic states were searched for at both minima's structures, and not at the other points. The points take a looser SCF tolerance than the default, which moved a test's energy by under 0.2 meV. Where the carrier leaves its orbital on the defect, the difference of the two curves is extended as a straight line. Levels have Kumagai and Oba's correction (Phys. Rev. B 89, 195205), and count from that method's own band edges. The ions beyond the cell are added, as a second vibration that a point charge displaces, to the relaxation energies, Huang–Rhys factors, light, barriers and cross-sections. Cross-sections follow Alkauskas, Yan and Van de Walle (Phys. Rev. B 90, 075202), on each method's anharmonic curves. All take HSE06's electron–phonon coupling with the bands within 26 meV of the edge, uncorrected for the cell's charge, and a point charge's Sommerfeld factor at HSE06's harmonic mean mass. That analysis is by our own code. There is no spin–orbit coupling, dispersion term, vibrational entropy or narrowing of the gap by vibrations.", "lab_check": {"result": "This kind missed most of the marks that were set before it was compared with measurements. Only its levels passed. The figures are HSE06's, mostly for Si, Ge and GaN, and no gate oxide or silicon nitride was checked.", "levels": "Passed in HSE06 and DD-r²SCAN, and missed in the other two. 55 of 57 were found, and missed by 0.13 eV on average (10% of the gap), and by up to 0.67. DD-r²SCAN's missed by 0.13, HISS's by 0.18 and r²SCAN's by 0.28. Differences within a host missed by 0.14 eV, which is 90% of their mean size, though those over 0.2 eV had the right sign in 93% of pairs. The only three in oxides (Ga₂O₃ and ZnO) were all about 0.4 eV too shallow (34 to 71% of their depth). HSE06's gaps of GaN and AlN are 8% too narrow, and the other hybrids' 5 to 16% too wide. Oxides' gaps may be further off.", "relaxation_energies": "Missed. 20 were too large by 0.17 eV on average (53% of the measured mean), as an offset and not a factor, and the other hybrids' were larger still. In GaN about 0.07 eV of that comes from how the measured ones are defined. Changes within a host were good to 28%, and those over 0.1 eV had the right sign in 96% of pairs. Ten phonon energies were 37% too low, largely as they leave out the ions beyond the cell.", "light": "Missed. All 16 energies were too low, by 0.45 eV on average (17%; DD-r²SCAN's missed by 12% and HISS's by 11%) and by up to 1.3 in ZnO, though changes over 0.2 eV within a host all had the right sign. Ten widths in GaN were within 11% on average, but their order was unreliable.", "cross_sections": "Missed badly. 30 of 44 got a value. The 16 that release under three times their relaxation energy were off by a median factor of 10, and by up to 10⁵. The other 14 were off by a median factor of about 6,000, and by up to 10¹⁰ or more, nearly all too low, as were all 7 at attractive centres.", "barriers": "Missed. The cross-sections' own had a value for only 11, which missed by 0.02 eV on average, or as much as their size. Of the 16 classical barriers on the curves, 8 were under 0.1 eV, and the rest were 0.12 to 2.3 eV. So a high barrier or a small cross-section here doesn't show that the real capture is slow."}, "known_error": "A random sample, of 69 levels of 25 defects, was repeated in HSE06 in a cell about twice as large, at one k-point. In gaps over 2 eV the levels moved by 0.3% of the gap on average, the relaxation energies by 1.5% of their mean and the barriers by 5% of theirs. In narrower gaps those were 1.3%, 7% and 27%, the last mostly in a few cases. Cross-sections typically moved under twofold, but at worst by over 10⁵ (in Ge). By the later, fuller set of those repeats, about one in nine distances between the minima, and one in seven Huang–Rhys factors, moved by 10% or more. Searching 26 crossings in all coordinates changed their barriers by about 20% of their mean, and lowered 5 by over 0.1 eV. In a small cell, VASP's HSE06 repeated 172 sums of the two relaxation energies to 0.3% of their mean in the wider gaps, and to 0.5% in the narrower. In one more it ended in another electronic state, and was 55% higher. A barrier that rests on an extended curve is rough. Searching 61 defects again, with three times the random moves, found a lower state at 7 of their 183 stable charges (4%).", "definitions": "Q is the mass-weighted distance along the straight line from the higher charge's minimum (x = 0) to the lower's (x = 1). A charge's relaxation energy is its energy at the other's structure above its own minimum. Its phonon energy is from the cell's curvature along Q about that minimum, and its Huang–Rhys factor counts the phonons in its relaxation. A barrier on the curves is the least classical energy at which the two states meet, with the carrier at its band's edge. Tunnelling or a crossing off the line can make a real activation energy far lower, and a repulsive centre's field adds to it. Marcus's is (released − λ)²/4λ, for the mean relaxation energy λ, where the two are within twofold. A capture is inverted if it releases more than the final charge's relaxation energy. Light's energies are vertical ones, between the level and that band's edge. They're given where they lie in the gap and both charges keep the carrier on the defect, and don't show that it glows. A width is at half height, for a Gaussian. It takes one vibration along the line for all those in the cell, and so is narrower than they would give wherever soft and stiff ones both take part. A cross-section is for direct capture by many phonons alone, into one final structure, and is the coefficient over √(3kT/m), with the density-of-states mass. It leaves out capture through excited or hydrogen-like states, other vibrations, Auger capture and light, so a real one can be far larger. The carrier is taken to be in its band, though many oxides trap holes by themselves. A host's atom between the sites, with an empty site beside it, has sometimes just swung aside by about 1 Å, with its bonds whole. A small v is a vacancy.", "notes_with_values_in_HSE06_unless_they_name_another_method": ["In this host HSE06 traps a hole with no defect, about 0.35 eV from its band's edge. So a defect binds one only by as much as its level is deeper than that.", "Some of these results are doubtful; see the notes after them."], "band_gap_eV": {"HSE06": 5.62, "DD-r²SCAN": 6.33, "HISS": 6.49, "r²SCAN": 4.47}, "level_above_valence_band_eV": {"HSE06": 1.4, "DD-r²SCAN": 1.8, "HISS": 1.96, "r²SCAN": 0.7}, "distance_between_the_minima_u½Å": {"HSE06": 3.46, "DD-r²SCAN": 3.43, "HISS": 3.48, "r²SCAN": 3.15}, "longest_move_of_an_atom_Å": {"HSE06": 0.34, "DD-r²SCAN": 0.29, "HISS": 0.26, "r²SCAN": 0.32}, "part_of_each_relaxation_energy_from_ions_beyond_the_cell_eV": 0.29, "states": [{"charge": -2, "net_spin_μB": 1, "structure_in_HSE06": "One H lies between the sites, with 1 O at 0.96 Å. Of the host's other atoms, these have drawn together: Zr–O from 3.45 to 2.74 Å.", "relaxation_is_a_rough_one_from_an_extended_curve_in": "r²SCAN", "relaxation_energy_eV": {"HSE06": 1.16, "DD-r²SCAN": 1.28, "HISS": 1.47, "r²SCAN": 0.76}, "phonon_energy_meV": {"HSE06": 29, "DD-r²SCAN": 29, "HISS": 30, "r²SCAN": 27}, "Huang_Rhys_factor": {"HSE06": 34.0, "DD-r²SCAN": 38.0, "HISS": 44.0, "r²SCAN": 21.0}}, {"charge": -3, "net_spin_μB": 0, "structure_in_HSE06": "One H lies between the sites, with 1 O at 0.96 Å. A 7-fold site of Zr is empty, 1.10 Å from the H.", "relaxation_energy_eV": {"HSE06": 1.55, "DD-r²SCAN": 1.55, "HISS": 1.61, "r²SCAN": 1.34}, "phonon_energy_meV": {"HSE06": 29, "DD-r²SCAN": 30, "HISS": 31, "r²SCAN": 29}, "Huang_Rhys_factor": {"HSE06": 47.0, "DD-r²SCAN": 46.0, "HISS": 47.0, "r²SCAN": 40.0}}], "electron_capture": {"reaction": "v_Zr–H_i(-2) + e⁻ → v_Zr–H_i(-3)", "centre": "repulsive", "energy_released_eV": {"HSE06": 4.22, "DD-r²SCAN": 4.53, "HISS": 4.54, "r²SCAN": 3.76}, "barrier_rests_on_an_extended_curve_in": "HSE06 and r²SCAN", "Marcus's_barrier_eV": {"HSE06": 1.51, "DD-r²SCAN": 1.72, "HISS": 1.46, "r²SCAN": 1.75}, "emitted_light_eV": {"HSE06": 2.67, "DD-r²SCAN": 2.98, "HISS": 2.93, "r²SCAN": 2.42}, "its_width_at_0_K_eV": {"HSE06": 0.59, "DD-r²SCAN": 0.59, "HISS": 0.59, "r²SCAN": 0.57}, "absorbed_light_that_frees_the_carrier_eV": {"HSE06": 5.38, "DD-r²SCAN": 5.81, "HISS": 6.01}, "direct_multiphonon_cross_section_at_300_K_cm²": {"HSE06": "under 1e-24", "DD-r²SCAN": "under 1e-24", "HISS": "under 1e-24", "r²SCAN": "under 1e-24"}, "in_HSE06": {"coupling_eV_per_u½Å": 0.022, "coupling_taken_at": "v_Zr–H_i(-2)", "Sommerfeld_factor_at_300_K": 0.0004}}, "hole_capture": {"reaction": "v_Zr–H_i(-3) + h⁺ → v_Zr–H_i(-2)", "centre": "attractive", "energy_released_eV": {"HSE06": 1.4, "DD-r²SCAN": 1.8, "HISS": 1.96, "r²SCAN": 0.7}, "barrier_rests_on_an_extended_curve_in": "HSE06, DD-r²SCAN, HISS and r²SCAN", "barrier_on_the_curves_eV": {"HSE06": 0.0, "DD-r²SCAN": 0.04, "HISS": 0.05, "r²SCAN": 0.0}, "Marcus's_barrier_eV": {"HSE06": 0.0, "DD-r²SCAN": 0.03, "HISS": 0.03, "r²SCAN": 0.03}, "emitted_light_eV": {"HSE06": 0.24, "DD-r²SCAN": 0.52, "HISS": 0.48}, "absorbed_light_that_frees_the_carrier_eV": {"HSE06": 2.95, "DD-r²SCAN": 3.35, "HISS": 3.57, "r²SCAN": 2.04}, "doubts_on_the_cross_section": "A value over 1.7e-14 cm² passes what s-wave scattering allows at 300 K, so it only shows that the capture is very fast.", "direct_multiphonon_cross_section_at_300_K_cm²": {"HSE06": 9.8e-13, "DD-r²SCAN": 3.5e-13, "HISS": 2.7e-13, "r²SCAN": 1.1e-12}, "its_range_among_the_hybrids_in_decades": 0.6, "in_HSE06": {"coupling_eV_per_u½Å": 0.032, "coupling_taken_at": "v_Zr–H_i(-2)", "Sommerfeld_factor_at_300_K": 27.0, "coefficient_at_300_K_cm³_per_s": 7.2e-06, "cross_section_cm²": {"150 K": 2.1e-12, "450 K": 5.9e-13}, "its_activation_energy_near_300_K_eV": -0.03}}, "agreement_between_methods": {"the_level_lies": {"in the gap's lower half": "HSE06, DD-r²SCAN, HISS and r²SCAN"}, "the_lower_barrier_on_the_curves_is": {"the hole's": "HSE06, DD-r²SCAN, HISS and r²SCAN"}, "the_electron's_capture_is": {"inverted": "HSE06, DD-r²SCAN, HISS and r²SCAN"}, "the_hole's_capture_is": {"inverted": "HSE06, DD-r²SCAN and HISS", "not inverted": "r²SCAN"}, "range_of_λ_among_the_hybrids_as_percent_of_its_mean": 13}, "atoms_in_HSE06": {"orbital_that_takes_the_carrier": "By Löwdin's projections at x = 0.5 and one k-point, which can make like atoms differ, it has 57% on O7 (mostly p) and 22% on O9 (mostly p), and 6% on the half of the atoms that is furthest from the defect.", "bonds_and_near_distances_that_change_most_Å_from_-2_to_-3": ["O7–O9 2.23 → 2.65", "Zr1–O7 2.741 → 3.110", "O7–O3 3.591 → 3.293", "O7–O1 3.578 → 3.294", "O5–O7 4.648 → 4.435", "Hf2–O7 2.092 → 1.933", "Hf2–O12 2.128 → 2.256", "Hf1–O7 2.093 → 1.987", "Hf1–O8 2.206 → 2.310", "Hf1–O11 2.070 → 2.164"], "shortest_distances_between_a_vacancy's_neighbours_Å": ["O–O 2.72 → 2.72 (2.56 in the perfect crystal)", "O–O 2.71 → 2.72 (2.54 in the perfect crystal)", "O–O 2.74 → 2.76 (2.56 in the perfect crystal)", "O–O 2.76 → 2.77 (2.73 in the perfect crystal)", "O–O 2.77 → 2.77 (2.53 in the perfect crystal)", "O–O 2.85 → 2.87 (2.66 in the perfect crystal)"], "columns": "atom | place at x = 0, in Å from the defect's middle | move to x = 1, in Å | moments at x = 0 and 1, in μB | Bader charges likewise", "nearest_atoms": ["H1 | 0.27 -0.43 -0.23 | -0.12 -0.09 0.09 | 0.00 0.00 | 0.63 0.64", "O1 | 0.56 -1.31 -0.47 | 0.00 -0.01 0.00 | 0.00 0.00 | -1.33 -1.34", "O2 | 1.23 1.46 1.55 | 0.02 0.01 0.00 | 0.01 0.00 | -1.33 -1.33", "O3 | -2.12 -0.66 -0.60 | -0.01 -0.01 -0.02 | 0.00 0.00 | -1.30 -1.30", "O4 | -1.59 1.86 1.58 | 0.00 0.05 0.02 | 0.01 0.00 | -1.33 -1.34", "O5 | -1.51 1.98 -1.15 | 0.00 -0.01 0.00 | 0.00 0.00 | -1.35 -1.35", "O6 | 1.43 1.56 -1.16 | 0.01 0.01 0.00 | 0.00 0.00 | -1.34 -1.33", "O7 | -0.80 -0.47 2.73 | -0.05 -0.11 -0.32 | 0.66 0.00 | -0.92 -1.32", "Hf1 | -2.63 0.55 2.76 | 0.12 -0.09 0.00 | 0.00 0.00 | 2.75 2.75", "Hf2 | 0.12 -2.35 2.86 | -0.06 0.11 -0.05 | 0.01 0.00 | 2.77 2.74", "O8 | -4.20 1.46 1.51 | 0.02 -0.02 -0.01 | 0.00 0.00 | -1.39 -1.39", "O9 | -2.07 -0.56 4.57 | -0.07 0.06 0.17 | 0.26 0.00 | -1.22 -1.36", "Zr1 | -0.28 0.42 5.27 | -0.02 -0.01 0.04 | 0.00 0.00 | 2.74 2.73", "O10 | -3.50 3.83 2.07 | 0.00 0.01 -0.01 | 0.00 0.00 | -1.39 -1.39", "O11 | -3.96 1.45 4.05 | 0.01 -0.01 -0.01 | 0.00 0.00 | -1.39 -1.39", "O12 | 1.32 -3.64 4.04 | 0.00 0.00 0.01 | 0.00 0.00 | -1.39 -1.39"]}, "curves_in_HSE06": {"columns": "x | Q in u½Å | the cell's energy in eV above its own minimum, of v_Zr–H_i(-2) | of v_Zr–H_i(-3). Brackets mark a point that the curve leaves out, as one charge's electrons are changing their state there or before it, and a dash one that wasn't obtained.", "points": ["-1.40 | -4.84 | 2.617 | (7.262)", "-1.05 | -3.62 | 1.415 | (5.339)", "-0.70 | -2.42 | 0.612 | 3.689", "-0.35 | -1.23 | 0.152 | 2.338", "0.00 | 0.00 | 0.000 | 1.267", "0.25 | 0.87 | 0.071 | 0.708", "0.50 | 1.73 | 0.272 | 0.311", "0.75 | 2.60 | 0.573 | 0.077", "1.00 | 3.46 | (0.876) | 0.000", "1.34 | 4.63 | (1.104) | 0.133", "1.72 | 5.95 | – | 0.587", "2.12 | 7.35 | – | 1.384", "2.56 | 8.88 | – | 2.587"]}, "host_crystal": {"primitive_cell_Å": ["0.0000 5.0511 0.0000", "-0.0077 0.0000 5.0781", "5.2654 0.0000 -0.0080"], "supercell_matrix": [[-2, 1, -1], [1, -2, -1], [-1, -2, 1]], "nearest_image_Å": 12.5, "means_over_directions_in_r²SCAN": {"optical_permittivity": 4.88, "static_permittivity": 23.6, "mean_longitudinal_optical_phonon_meV": 83}, "masses_of_one_band_and_valley_in_HSE06": {"electron": {"density_of_states": 1.8, "harmonic_mean": 1.8}, "hole": {"density_of_states": 2.5, "harmonic_mean": 1.7}}}, "notes_on_the_results": {"notes_with_values_in_HSE06_unless_they_name_another_method": ["v_Zr–H_i(-2) is never the lowest charge (a negative U), by at least 0.30 eV: -1 and -3 are equal at 1.70 eV from the valence band's edge.", "In HSE06 and DD-r²SCAN the carrier changes its orbital on the defect between the minima. The curves keep to one orbital, so barriers beyond that change are less sure."]}, "run_times": ["HSE06 relaxation and search for lower electronic states in our DFT code, 3 runs (144 atoms): 34 to 39 s each on one H100.", "HSE06 in our DFT code: both charges' relaxations, the points of both curves, and the searches for lower electronic states (144 atoms): 205 s on one H100.", "HSE06 relaxation of the perfect supercell, and band edges in the primitive cell, in our DFT code (144 atoms): 24 s on one H200.", "HSE06 electron–phonon couplings with the band edges in our DFT code (144 atoms): 180 s on one H100.", "DD-r²SCAN in our DFT code: both charges' relaxations, the points of both curves, and the searches for lower electronic states (144 atoms): 277 s on one H100.", "DD-r²SCAN relaxation of the perfect supercell, and band edges in the primitive cell, in our DFT code (144 atoms): 24 s on one H200.", "HISS in our DFT code: both charges' relaxations, the points of both curves, and the searches for lower electronic states (144 atoms): 282 s on one H100.", "HISS relaxation of the perfect supercell, and band edges in the primitive cell, in our DFT code (144 atoms): 34 s on one H200.", "r²SCAN in our DFT code: both charges' relaxations, the points of both curves, and the searches for lower electronic states (144 atoms): 960 s on 32 vCPUs (AMD EPYC 9755).", "r²SCAN relaxation of the perfect supercell, and band edges in the primitive cell, in our DFT code (144 atoms): 17 s on 32 vCPUs (AMD EPYC)."]}